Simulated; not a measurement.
{"title": "The residual resistivity of W (bcc) with Zr on sites of W, 12.0 for each 100 of all its sites", "composition, at.%": {"W": 88.0, "Zr": 12.0}, "the perfect crystal": "W (bcc), Im-3m (229)", "series": ["The residual resistivity of W (bcc) with Zr on sites of W", "The residual resistivity of W (bcc) with defects, about 12 for each 100 of all the crystal's sites", "The residual resistivity of metals with Zr on sites of the host, about 12 for each 100 of all the crystal's sites"], "method": "The Kubo–Greenwood formula, summed by our own script on the levels and velocities of plane-wave PAW DFT in VASP 6.6.1, in r²SCAN, PBEsol and LDA, all on structures that PBEsol relaxed at 400 eV on 2×2×2 k-points. Each method has one self-consistent run on each cell, on 8 other inequivalent k-points, at 400 eV, with a Gaussian smearing of 0.1 eV and the PBE PAW datasets Zr_sv and W. The runs have no spin, and no moments were tried. A periodic cell conducts perfectly by itself, so each one's conductivity, as a mean over directions, was summed with an added scattering rate η of 0.1 to 0.5 eV (a Lorentzian's half width), and fitted to 1/(ρ + aη) + cη. The result is the cells' mean ρ, and the extrapolation is our own. The atoms are at rest, so it leaves out phonons, as well as grain boundaries, surfaces, spin–orbit coupling and localisation beyond the cell.", "structures found by": "Three supercells of different shapes each had 200 W sites. In each, 24 random W atoms were replaced by Zr. Each cell was shaken and relaxed on the learned potential PET-MAD, and PBEsol then relaxed its atoms and its cell. The disorder is frozen in, and wasn't annealed. We didn't calculate whether the crystal would hold so much, or would hold it in this form, so a real film may instead have other defects, clusters or a second phase.", "our tests": "We compared about 680 of our results with about 3 defects for each 100 sites, in PBEsol, with the dilute limit by another method and program, which they needn't match exactly. In hosts with ample carriers, about 530 defects with no spin gave a median of 0.99 times that limit, with four fifths between 0.78 and 1.22 times, and all between 0.3 and 2.5. Another 70 weak scatterers, whose limit is under 5 µΩ·cm, gave 0.8 to 2.3 times, and 34 that were run with spin 0.2 to 1.9. In semimetals and other hosts with few carriers, 46 gave 0.1 to 3.3 times. That leaves out the cases that we call unresolved and ten whose guests lay in another place, and no larger amount was compared. The functionals share these errors, so their spread is no bound on them.", "lab check": "This method narrowly passed its lab check on crystals. r²SCAN (or PBEsol, for three with moments) was off by a factor of 1.32 on average, where our limit for passing is 1.35, against the measured residual resistivities of 21 crystals with 2 to 26% of vacancies or solutes. It gave 0.6 to 1.3 times the measured value, but 3.5 times for one nitride whose perfect crystal is unstable. It put in the right order all ten pairs that differ only in amount, and whose measured values differ by over 20%. None had interstitials or exchanged atoms, and none was of NiAl, TiN, Ru, Mo, Rh or Ir.", "doubts": ["Spin–orbit coupling, which these values lack, raised the resistivity of a lone defect of their sort by 40% in our other runs."], "results": {"r²SCAN": {"the residual resistivity, in µΩ·cm": 18.7, "the same from each cell alone, µΩ·cm": [15.8, 21.3, 19.0], "the same from η of 0.2 to 0.6 eV, µΩ·cm": 21.1, "the same for the perfect crystal, which should give zero, µΩ·cm": 0.1, "states at the Fermi level, per eV and atom": 0.38, "the perfect crystal's states there": 0.4}, "PBEsol": {"the residual resistivity, in µΩ·cm": 16.3, "the same from each cell alone, µΩ·cm": [13.9, 18.6, 16.3], "the same from η of 0.2 to 0.6 eV, µΩ·cm": 18.4, "the same for the perfect crystal, which should give zero, µΩ·cm": 0.1, "states at the Fermi level, per eV and atom": 0.41, "the perfect crystal's states there": 0.44}, "LDA": {"the residual resistivity, in µΩ·cm": 14.9, "the same from each cell alone, µΩ·cm": [12.4, 17.2, 15.1], "the same from η of 0.2 to 0.6 eV, µΩ·cm": 16.7, "the same for the perfect crystal, which should give zero, µΩ·cm": 0.1, "states at the Fermi level, per eV and atom": 0.42, "the perfect crystal's states there": 0.45}}, "the methods' range, as % of their mean": 23, "the resistivity over the number of defects for each 100 of all the sites, µΩ·cm": {"r²SCAN": 1.6, "PBEsol": 1.4, "LDA": 1.2}, "each element's rough share of the states at the Fermi level within the atoms' spheres, in r²SCAN, %": {"W": 90, "Zr": 10}, "the relaxed cells, in PBEsol": {"density, g/cm³": 17.9, "the perfect crystal's density, g/cm³": 19.7, "swelling over the perfect crystal with as many sites, % by volume (unsure by 0.5 points or more)": 3.3, "the largest principal strain of any cell against the perfect crystal, at equal volumes, % (unsure by up to 2 points)": 0.2, "rms move of the atoms from their sites, Å": 0.05, "shortest and typical distance from an atom of the first element to the nearest of the second, Å": {"Zr–Zr": [2.77, 2.99], "Zr–W": [2.71, 2.75], "W–W": [2.62, 2.7]}}, "the first cell": {"vectors, Å": [[-3.189, -6.36, -12.694], [3.184, -12.715, 6.346], [-14.313, -1.59, 4.751]], "atoms, Å": [["Zr", -1.62, -14.32, -7.94], ["Zr", -12.73, -12.7, -6.36], ["Zr", -12.73, -19.09, 0.0], ["Zr", -9.52, -15.89, -3.17], ["Zr", -14.31, -14.29, -1.57], ["Zr", -9.53, -9.52, -6.36], ["Zr", -1.62, -7.95, -7.95], ["Zr", -0.01, -12.74, -3.17], ["Zr", -6.36, -15.9, 3.16], ["Zr", -0.01, -12.73, -0.01], ["Zr", -14.31, -7.91, -1.6], ["Zr", -12.7, -9.53, -0.01], ["Zr", -3.21, -6.37, -3.17], ["Zr", -3.18, -12.73, 3.17], ["Zr", -12.73, -9.52, 3.14], ["Zr", -11.13, -11.15, 4.74], ["Zr", -3.2, -6.36, 0.0], ["Zr", -6.35, -12.73, 6.34], ["Zr", -9.54, -6.35, 3.15], ["Zr", -6.36, -6.35, 3.16], ["Zr", -1.59, -1.58, -1.58], ["Zr", -9.54, -12.73, 9.52], ["Zr", -6.35, -9.54, 6.34], ["Zr", -1.59, -7.94, 4.77], ["W", -9.52, -19.09, -3.16], ["W", -7.85, -17.51, -4.73], ["W", -6.37, -15.91, -6.32], ["W", -6.35, -19.07, -3.17], ["W", -4.75, -17.49, -4.74], ["W", -3.21, -15.95, -6.28], ["W", -1.61, -17.51, -4.73], ["W", -14.32, -14.29, -4.76], ["W", -14.35, -17.47, -1.55], ["W", -12.7, -15.91, -3.2], ["W", -11.15, -14.26, -4.74], ["W", -9.53, -12.71, -6.34], ["W", -7.9, -11.11, -7.93], ["W", -6.37, -9.52, -9.51], ["W", -4.79, -7.94, -11.1], ["W", -11.08, -17.46, -1.54], ["W", -7.89, -14.25, -4.74], ["W", -6.38, -12.68, -6.31], ["W", -4.78, -11.11, -7.92], ["W", -3.23, -9.55, -9.53], ["W", -7.9, -17.5, -1.56], ["W", -6.34, -15.9, -3.16], ["W", -4.78, -14.31, -4.74], ["W", -3.21, -12.67, -6.28], ["W", -1.62, -11.09, -7.96], ["W", -4.77, -17.48, -1.59], ["W", -3.2, -15.91, -3.15], ["W", -1.66, -14.37, -4.74], ["W", -0.04, -15.89, -3.13], ["W", -15.91, -9.55, -6.37], ["W", -14.25, -7.99, -7.94], ["W", -14.33, -11.11, -4.78], ["W", -12.72, -9.52, -6.37], ["W", -11.13, -7.9, -7.95], ["W", -12.69, -12.69, -3.21], ["W", -11.12, -11.11, -4.71], ["W", -7.93, -7.91, -7.95], ["W", -6.39, -6.36, -9.51], ["W", -12.66, -15.94, 0.01], ["W", -11.13, -14.28, -1.56], ["W", -9.52, -12.7, -3.16], ["W", -7.92, -11.13, -4.74], ["W", -6.37, -9.53, -6.34], ["W", -4.79, -7.94, -7.94], ["W", -3.25, -6.36, -9.5], ["W", -11.11, -17.46, 1.62], ["W", -9.51, -15.89, 0.0], ["W", -7.92, -14.28, -1.57], ["W", -6.37, -12.72, -3.17], ["W", -4.79, -11.13, -4.76], ["W", -3.24, -9.55, -6.33], ["W", -7.96, -17.5, 1.56], ["W", -6.35, -15.89, -0.01], ["W", -4.78, -14.31, -1.6], ["W", -3.22, -12.73, -3.15], ["W", -1.67, -11.1, -4.75], ["W", -3.19, -15.91, -0.01], ["W", -1.66, -14.37, -1.58], ["W", -0.02, -15.9, 0.01], ["W", -14.26, -7.93, -4.78], ["W", -12.71, -6.35, -6.35], ["W", -14.32, -11.17, -1.6], ["W", -12.69, -9.55, -3.22], ["W", -11.13, -7.92, -4.76], ["W", -9.54, -6.34, -6.35], ["W", -12.66, -12.68, -0.03], ["W", -11.09, -11.14, -1.61], ["W", -9.53, -9.54, -3.18], ["W", -7.94, -7.93, -4.74], ["W", -6.38, -6.36, -6.35], ["W", -4.8, -4.78, -7.93], ["W", -12.67, -15.95, 3.18], ["W", -11.11, -14.33, 1.58], ["W", -9.51, -12.72, -0.01], ["W", -7.94, -11.13, -1.6], ["W", -6.37, -9.55, -3.17], ["W", -4.82, -7.97, -4.79], ["W", -3.24, -6.34, -6.32], ["W", -9.53, -15.89, 3.16], ["W", -7.97, -14.29, 1.55], ["W", -6.37, -12.72, -0.03], ["W", -4.8, -11.15, -1.6], ["W", -3.22, -9.56, -3.17], ["W", -1.62, -7.99, -4.75], ["W", -4.79, -14.31, 1.52], ["W", -3.22, -12.73, -0.01], ["W", -1.67, -11.1, -1.59], ["W", -0.06, -9.58, -3.17], ["W", -1.6, -14.36, 1.59], ["W", 1.62, -14.32, 1.61], ["W", -15.94, -6.33, -3.2], ["W", -12.69, -6.33, -3.21], ["W", -11.08, -7.93, -1.64], ["W", -9.53, -6.37, -3.18], ["W", -7.94, -4.79, -4.79], ["W", -12.7, -12.71, 3.13], ["W", -11.06, -11.19, 1.56], ["W", -9.51, -9.54, -0.04], ["W", -7.96, -7.96, -1.61], ["W", -6.39, -6.37, -3.19], ["W", -4.81, -4.76, -4.79], ["W", -11.13, -14.33, 4.73], ["W", -9.5, -12.75, 3.13], ["W", -7.94, -11.14, 1.55], ["W", -6.36, -9.55, -0.02], ["W", -4.84, -8.01, -1.6], ["W", -1.61, -4.72, -4.77], ["W", -9.53, -15.9, 6.33], ["W", -7.99, -14.32, 4.74], ["W", -6.36, -12.72, 3.14], ["W", -4.8, -11.12, 1.53], ["W", -3.21, -9.55, -0.02], ["W", -1.57, -7.99, -1.58], ["W", -4.74, -14.35, 4.78], ["W", -1.61, -11.09, 1.58], ["W", -0.05, -9.56, 0.02], ["W", -1.56, -14.32, 4.79], ["W", -0.02, -12.71, 3.16], ["W", 1.58, -11.13, 1.63], ["W", -14.32, -4.76, -1.59], ["W", -14.37, -7.89, 1.58], ["W", -12.69, -6.31, 0.01], ["W", -11.15, -4.79, -1.58], ["W", -11.1, -7.91, 1.53], ["W", -9.54, -6.36, -0.03], ["W", -7.95, -4.82, -1.59], ["W", -6.36, -3.19, -3.18], ["W", -9.5, -9.53, 3.12], ["W", -7.94, -8.0, 1.5], ["W", -6.38, -6.36, -0.03], ["W", -4.83, -4.73, -1.6], ["W", -3.2, -3.2, -3.19], ["W", -11.14, -14.32, 7.88], ["W", -9.53, -12.76, 6.35], ["W", -7.99, -11.15, 4.68], ["W", -6.35, -9.54, 3.14], ["W", -4.78, -7.99, 1.57], ["W", -1.56, -4.72, -1.58], ["W", -7.94, -14.36, 7.93], ["W", -4.74, -11.11, 4.71], ["W", -3.2, -9.56, 3.14], ["W", -1.58, -7.96, 1.61], ["W", -0.04, -6.33, 0.01], ["W", -3.17, -12.73, 6.36], ["W", -1.56, -11.12, 4.79], ["W", -0.02, -9.58, 3.14], ["W", -0.03, -12.71, 6.38], ["W", 1.58, -11.14, 4.79], ["W", -14.29, -4.77, 1.56], ["W", -12.72, -6.34, 3.17], ["W", -11.15, -4.74, 1.55], ["W", -9.54, -3.19, 0.0], ["W", -12.75, -9.5, 6.35], ["W", -11.17, -7.96, 4.78], ["W", -7.95, -4.72, 1.51], ["W", -6.37, -3.18, 0.0], ["W", -11.16, -11.14, 7.88], ["W", -9.52, -9.52, 6.34], ["W", -7.93, -8.01, 4.74], ["W", -4.76, -4.71, 1.58], ["W", -3.21, -3.18, 0.03], ["W", -8.0, -11.14, 7.94], ["W", -4.71, -7.94, 4.76], ["W", -3.2, -6.33, 3.17], ["W", -1.57, -4.74, 1.62], ["W", 0.01, -3.2, 0.02], ["W", -0.01, -6.3, 3.13], ["W", -12.71, -3.19, 3.16], ["W", -12.74, -6.34, 6.33], ["W", -11.19, -4.72, 4.73], ["W", -9.54, -3.17, 3.16], ["W", -7.92, -1.61, 1.61], ["W", -7.94, -4.68, 4.75], ["W", -6.35, -3.16, 3.16], ["W", -4.76, -1.57, 1.6], ["W", -0.04, -0.04, 0.03]]}, "run_times": ["relaxations with the learned potential PET-MAD, and not DFT, 4 runs (200 atoms): 21 to 24 s each on 4 vCPUs (AMD EPYC).", "PBEsol relaxation, in VASP, 4 runs (200 atoms): 775 to 2,544 s each on 32 vCPUs (AMD EPYC, Intel Xeon).", "r²SCAN single point with optical matrix elements, in VASP, 6 runs (200 atoms): 2,029 to 5,690 s each on 32 vCPUs (AMD EPYC, Intel Xeon).", "PBEsol single point with optical matrix elements, in VASP, 6 runs (200 atoms): 1,462 to 3,859 s each on 32 vCPUs (AMD EPYC, Intel Xeon).", "LDA single point with optical matrix elements, in VASP, 6 runs (200 atoms): 1,051 to 3,754 s each on 32 vCPUs (AMD EPYC, Intel Xeon)."]}